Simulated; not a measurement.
{"case": "Ga in place of Ge at the interface of TiGe₂(010) on Ge(001)", "method": "The results below are calculated by density functional theory, and not measured. Each follows the name of its functional. The learned potential PET-MAD relaxed 280 starting structures. From its lowest and displacements of the best, r²SCAN in our DFT code (PAW, 500 eV, Gaussian smearing of 0.1 eV) relaxed 29 to 0.02 eV/Å on a shifted 3×3 k-mesh, and gave the listed sites' values on 5×5. The slab has a dipole correction. Its two ends are held, at the distance that PET-MAD's relaxation or else the clean cell gave, unless r²SCAN's stress across it was over 0.3 GPa and so reset that. HSE06, also in our DFT code, ran on the whole cell at r²SCAN's structures. Its value is its difference from r²SCAN on 2×2, added to r²SCAN's. Taking that on 2×2 with another shift instead moves the energies and shifts that are given by up to 0.04 eV. For 3 of HSE06's sites our DFT code warned that a state with a gap or unpaired electrons might lie lower, which wasn't pursued. Band edges are the bulk crystal's in the same functional, placed in the cell by the potential at its atoms. A site has spin only where a moment is given. Nothing has spin–orbit coupling.", "check_against_measurements": "This method failed its check against measurements: r²SCAN missed 14 segregation and partition energies at silicides and germanides by 0.46 eV (root mean square), against 0.28 eV for guessing zero, though nearly all of those rest on one study each and about half weren't at equilibrium. Its shifts at the lowest site missed 22 measured changes in the effective barrier, mostly at unknown densities of dopant, by 0.26 eV, against 0.29 eV for guessing no change, and had the right sign for only 11 of the 15 that were 0.1 eV or more. No measurement tested the segregation energy from the semiconductor's interior, which site is lowest, the barriers themselves, or any value in HSE06 or at the lower density.", "numerical_checks": "In 24 cases at contacts, r²SCAN single points in VASP came within 0.08 eV of our DFT code's for one segregation energy each and any shift, and a finer k-mesh moved those by up to 0.04 eV. A longer search found no lower site for that energy but for a form of Se in Si that only a dense sheet can take. A slab thinner by a fifth moved four dopants' energies at one contact by up to 0.07 eV from the semiconductor's interior and 0.13 eV from the metal's.", "limits": "This is one ordered interface at 0 K, with one dopant atom in each cell. It has no steps, dislocations, vacancies, clusters or second phases, which can dominate a real sample, and nothing tests whether so much of the dopant would dissolve.", "interface": "Calculated figures here are r²SCAN's, unless another method is named. TiGe₂ (C54, space group Fddd, with a = 8.62, b = 5.04 and c = 8.75 Å before straining) is laid with its (010) face on Ge(001), and its [1 0 0] direction along the semiconductor's [3 1 0]. The semiconductor has r²SCAN's own lattice, and the contact is strained to fit it, by +4.1% along that direction and +2.6% across it. That leaves it under a mean tension of 5.4 GPa, which a relaxed film lacks. That stress lowers a dopant's energy inside the contact by about 0.17 eV for each 5 Å³ that it adds, and does the opposite for one that shrinks the crystal. This orientation was picked because it fits a small cell, and needn't be the one in which a real film grows. The Ge ends in a plane of 5 Ge, with 1 bond between those atoms. The next plane has 2 Ge and 1 Ti, and the one over it 3 Ge and 2 Ti. At the interface, 3 Ge and 1 Ti lie off the contact's own sites, and are counted with it. The bonds from the semiconductor to the contact, up to 1.2 times the sum of the covalent radii, are 10 Ge–Ti of 2.63 to 3.35 Å and 5 Ge–Ge of 2.53 to 2.79 Å. The slab has 30 Å of the semiconductor under 16 Å of the contact. The contact's far face is held on the strained crystal's sites, and is covered by 2 hydrogen atoms, since it turned magnetic when bare. The clean slab is calculated without spin, though r²SCAN would give that face moments of up to 0.3 μB an atom. Hydrogen closes every bond of the semiconductor's far face. The learned potential PET-MAD searched over where each crystal ends and how the two lie, with single atoms of Ti and Ge added or removed, and r²SCAN relaxed 10 of its lowest structures. The lowest of those was taken. Short anneals with that potential then found no lower arrangement of the same atoms. The search may have missed a lower structure, and kept only abrupt ones, so any mixing or further reaction of the two crystals is left out. The structure wasn't compared with a measured one.", "definitions": "The segregation energy is that of the cell with Ga on the lowest site found at the interface, less that with it on the lowest found in one side's interior, both in place of Ge. It is negative where the dopant prefers the interface, which reaches from about 3.7 Å under the boundary to 3.3 Å over it. The boundary is the height at which Ge, below, meets TiGe₂. The energies in sites count from that lowest site at the interface. Every cell is neutral and has one dopant, so in an interior too the dopants form a sheet. Its carriers can pass to the other side, 1 to 2 nm away, so that reference isn't a bulk crystal's at a set Fermi level. The shift is the doped cell's barrier for electrons less the clean cell's, from the electrostatic potential at the deep atoms of each side, so that it includes any band bending in the first 1 to 2 nm. The barrier for holes changes by as much the other way. A barrier lies between the Fermi level and a band edge of bulk Ge, and is negative where the Fermi level is in that band. Ga was also tried in place of Ti or as an interstitial, with DFT only where the potential put that near the lowest. Sites that replace different atoms are compared at the chemical potentials that the crystals Ge and TiGe₂ set.", "warnings": ["In r²SCAN the fit leaves TiGe₂ under a mean tension of 5.4 GPa, which can move a misfitting dopant's energy there by tenths of an eV from a relaxed film's.", "There is no value at a lower density, so how far the results are from a lone dopant's is untested.", "Some of these results are doubtful; see the notes after them."], "dopant_density_in_1e14_per_cm2": 1.24, "segregation_energy_eV": {"from the interior of Ge": {"r2SCAN": -0.39, "HSE06": -0.57}, "from the interior of TiGe₂": {"r2SCAN": -0.16, "HSE06": -0.15}}, "electron_barrier_shift_eV": {"r2SCAN": 0.06, "HSE06": 0.1}, "lowest_site_at_the_interface": {"relaxed_in": "r2SCAN", "place": "the second atomic layer of Ge", "sort": "in place of Ge", "height_over_the_boundary_A": -1.8, "neighbours": "4 Ge at 2.45 to 2.62 Å", "replaces_atom": 119}, "partition_energy_eV": {"inside TiGe₂ less inside Ge": {"r2SCAN": -0.22, "HSE06": -0.42}}, "barriers_eV": {"r2SCAN": {"clean": {"for electrons": 0.32, "for holes": 0.03}, "doped": {"for electrons": 0.38, "for holes": -0.03}}, "HSE06": {"clean": {"for electrons": 0.59, "for holes": 0.16}, "doped": {"for electrons": 0.69, "for holes": 0.06}}}, "sites": [{"relaxed_in": "r2SCAN", "place": "the interior of Ge", "sort": "in place of Ge", "height_over_the_boundary_A": -16.1, "neighbours": "4 Ge at 2.43 to 2.44 Å", "replaces_atom": 49, "counts_as_the_interface": false, "energy_eV": {"r2SCAN": 0.39, "HSE06": 0.57}, "raises_the_upper_ends_levels_against_the_lowers_by_eV": {"r2SCAN": -0.22}}, {"relaxed_in": "r2SCAN", "place": "the seventh atomic layer of Ge", "sort": "in place of Ge", "height_over_the_boundary_A": -9.0, "neighbours": "4 Ge at 2.43 to 2.44 Å", "replaces_atom": 84, "counts_as_the_interface": false, "energy_eV": {"r2SCAN": 0.36}, "raises_the_upper_ends_levels_against_the_lowers_by_eV": {"r2SCAN": -0.12}}, {"relaxed_in": "r2SCAN", "place": "the third atomic layer of Ge", "sort": "in place of Ge", "height_over_the_boundary_A": -3.2, "neighbours": "4 Ge at 2.46 to 2.48 Å", "replaces_atom": 103, "counts_as_the_interface": true, "energy_eV": {"r2SCAN": 0.18, "HSE06": 0.23}, "electron_barrier_shift_eV": {"r2SCAN": 0.09, "HSE06": 0.16}}, {"relaxed_in": "r2SCAN", "place": "the second atomic layer of Ge", "sort": "in place of Ge", "height_over_the_boundary_A": -1.8, "neighbours": "4 Ge at 2.45 to 2.62 Å", "replaces_atom": 119, "counts_as_the_interface": true, "energy_eV": {"r2SCAN": 0.0, "HSE06": 0.0}, "electron_barrier_shift_eV": {"r2SCAN": 0.06, "HSE06": 0.1}}, {"relaxed_in": "r2SCAN", "place": "the first atomic layer of Ge", "sort": "in place of Ge", "height_over_the_boundary_A": -0.6, "neighbours": "4 Ge at 2.49 to 2.70 Å and 1 Ti at 2.70 Å", "replaces_atom": 100, "counts_as_the_interface": true, "energy_eV": {"r2SCAN": 0.08}, "electron_barrier_shift_eV": {"r2SCAN": 0.04}}, {"relaxed_in": "r2SCAN", "place": "the first atomic layer of Ge", "sort": "in place of Ge", "height_over_the_boundary_A": -0.5, "neighbours": "4 Ge at 2.48 to 2.74 Å and 1 Ti at 2.78 Å", "replaces_atom": 110, "counts_as_the_interface": true, "energy_eV": {"r2SCAN": 0.07}, "electron_barrier_shift_eV": {"r2SCAN": 0.03}}, {"relaxed_in": "r2SCAN", "place": "the second atomic layer of TiGe₂", "sort": "in place of Ge", "height_over_the_boundary_A": 1.5, "neighbours": "4 Ge at 2.41 to 2.71 Å and 2 Ti at 2.60 to 2.93 Å", "replaces_atom": 138, "counts_as_the_interface": true, "energy_eV": {"r2SCAN": 0.03, "HSE06": 0.01}, "electron_barrier_shift_eV": {"r2SCAN": 0.0, "HSE06": 0.0}}, {"relaxed_in": "r2SCAN", "place": "the interior of TiGe₂", "sort": "in place of Ge", "height_over_the_boundary_A": 7.6, "neighbours": "4 Ge at 2.64 to 2.83 Å and 5 Ti at 2.72 to 3.01 Å", "replaces_atom": 178, "counts_as_the_interface": false, "energy_eV": {"r2SCAN": 0.16, "HSE06": 0.15}}, {"relaxed_in": "r2SCAN", "place": "the interior of TiGe₂", "sort": "in place of Ge", "height_over_the_boundary_A": 7.6, "neighbours": "5 Ge at 2.63 to 3.02 Å and 5 Ti at 2.71 to 3.02 Å", "replaces_atom": 179, "counts_as_the_interface": false, "energy_eV": {"r2SCAN": 0.18}}], "change_in_an_electrons_potential_energy": {"about": "In r²SCAN, with the dopant on that lowest site: the median over the other atoms in slices of 4 Å, against the deep atoms of Ge.", "height_over_the_boundary_A": [-30, -26, -22, -18, -14, -10, -6, -2, 2, 6, 10, 14, 16], "eV": [0.0, 0.0, 0.0, 0.0, 0.01, 0.02, 0.04, 0.01, -0.07, -0.07, -0.06, -0.06, -0.06]}, "structures": {"about": "Cartesian positions in Å, both relaxed in r²SCAN. The doped one has the lowest site at the interface, and began from PET-MAD's relaxed structure. Atoms count from 1.", "cell": [[4.013, 8.0261, 0.0], [-8.0261, 4.013, 0.0], [0.0, 0.0, 62.6344]], "boundary_z": 38.1, "held_atoms": [1, 2, 8, 9, 15, 16, 22, 23, 29, 30, 36, 37, 38, 39, 40, 41, 42, 43, 44, 45, 169, 172, 173, 174, 175, 176, 193, 196, 197, 198, 199, 200, 201, 202], "clean": ["Ge -4.317 3.997 7.883", "Ge -3.966 6.003 9.213", "Ge -1.964 1.995 10.626", "Ge -2.014 4.001 12.040", "Ge 4.006 8.014 13.456", "Ge -0.001 1.995 14.873", "Ge -2.007 10.021 16.292", "Ge -4.317 8.010 7.883", "Ge -3.966 10.017 9.213", "Ge -1.964 6.008 10.626", "Ge -2.014 8.014 12.040", "Ge -0.007 4.001 13.456", "Ge -0.001 6.008 14.874", "Ge -6.020 6.008 16.291", "Ge 3.709 8.010 7.883", "Ge 0.047 1.990 9.213", "Ge -1.964 10.021 10.626", "Ge -6.027 4.001 12.040", "Ge -0.007 8.014 13.456", "Ge -0.001 10.021 14.874", "Ge 2.006 6.008 16.291", "Ge -0.304 3.997 7.883", "Ge 0.047 6.003 9.213", "Ge -5.977 6.008 10.626", "Ge 1.999 4.001 12.040", "Ge -4.020 4.001 13.456", "Ge -4.014 6.008 14.874", "Ge -2.007 1.995 16.292", "Ge -0.304 8.010 7.883", "Ge -3.966 1.990 9.213", "Ge 2.049 6.008 10.626", "Ge 1.999 8.014 12.040", "Ge -4.020 8.014 13.456", "Ge -4.014 10.021 14.874", "Ge -2.007 6.008 16.291", "H -5.823 3.997 7.619", "H -3.665 3.997 6.500", "H -3.666 8.010 6.500", "H -5.823 8.010 7.619", "H 2.203 8.009 7.619", "H -7.678 3.997 6.500", "H 0.348 3.996 6.500", "H -1.811 3.996 7.618", "H -1.810 8.010 7.618", "H 0.349 8.010 6.500", "Ge -6.020 4.001 17.710", "Ge 0.000 8.014 19.128", "Ge 0.000 10.021 20.545", "Ge 2.007 6.007 21.965", "Ge 2.007 8.015 23.382", "Ge -4.010 8.015 24.800", "Ge -4.016 10.021 26.219", "Ge -2.008 6.006 27.638", "Ge -2.018 8.019 29.048", "Ge 0.001 4.002 30.498", "Ge -6.020 8.014 17.710", "Ge -4.013 4.002 19.128", "Ge -4.013 6.008 20.547", "Ge -2.007 1.995 21.964", "Ge -2.006 4.001 23.383", "Ge -4.014 12.027 24.801", "Ge 0.003 1.993 26.221", "Ge -2.008 10.024 27.632", "Ge -6.008 4.004 29.050", "Ge -0.017 8.014 30.459", "Ge 2.006 8.014 17.710", "Ge -4.014 8.014 19.128", "Ge -4.013 10.020 20.546", "Ge -2.005 6.008 21.965", "Ge -2.003 8.015 23.383", "Ge 0.000 4.000 24.803", "Ge 0.001 6.005 26.223", "Ge -6.013 6.011 27.638", "Ge -6.019 8.008 29.071", "Ge -4.001 3.992 30.476", "Ge -2.007 4.001 17.709", "Ge -4.013 12.027 19.128", "Ge 0.000 1.995 20.546", "Ge -2.005 10.020 21.964", "Ge -6.020 4.000 23.383", "Ge 0.003 8.013 24.804", "Ge 0.003 10.022 26.220", "Ge 2.006 6.001 27.644", "Ge 2.003 8.010 29.054", "Ge -4.011 8.012 30.490", "Ge -2.007 8.014 17.710", "Ge 0.000 4.001 19.128", "Ge 0.001 6.008 20.546", "Ge -6.020 6.007 21.965", "Ge -6.019 8.014 23.384", "Ge -4.013 4.001 24.800", "Ge -4.011 6.009 26.216", "Ge -2.003 1.994 27.640", "Ge -1.997 4.001 29.061", "Ge -4.005 12.033 30.455", "Ge -0.012 6.030 31.899", "Ge -6.019 6.008 33.293", "Ge 2.021 4.071 34.597", "Ge -4.032 3.972 36.150", "Ge -4.679 6.112 37.391", "Ge -0.001 10.005 31.891", "Ge 2.011 6.103 33.287", "Ge 2.022 8.025 34.861", "Ge -4.071 8.090 36.052", "Ge -3.947 9.937 37.687", "Ge -3.998 5.991 31.902", "Ge -2.025 1.942 33.332", "Ge -1.991 3.926 34.753", "Ge -7.962 3.998 36.287", "Ge 0.751 2.034 37.564", "Ge -4.007 10.044 31.882", "Ge -2.000 5.974 33.351", "Ge -2.002 8.006 34.742", "Ge 0.090 3.965 36.077", "Ge -0.496 5.888 37.532", "Ge -0.013 1.975 31.902", "Ge -2.004 10.008 33.308", "Ge -6.051 3.995 34.725", "Ge -0.050 8.008 36.244", "Ge -0.344 10.064 37.753", "Ti -0.014 3.881 39.415", "Ti -3.162 2.598 40.757", "Ge -3.361 7.160 39.473", "Ge -5.125 4.193 39.696", "Ge -3.938 11.233 40.814", "Ge -6.399 6.238 40.622", "Ti 1.880 7.693 42.160", "Ti -1.082 6.689 43.173", "Ge -5.523 3.022 42.038", "Ge -2.810 8.366 42.038", "Ge -5.832 7.307 43.230", "Ge -4.474 9.988 43.286", "Ti -0.130 3.659 44.441", "Ge -3.470 6.980 44.469", "Ge -4.815 4.372 44.485", "Ti -2.197 9.710 39.639", "Ti -5.111 8.637 40.775", "Ge 2.001 8.142 39.625", "Ge 1.743 5.841 38.697", "Ge -1.727 5.338 40.879", "Ge -0.437 8.145 40.802", "Ti -4.151 5.683 41.913", "Ti -7.201 4.676 43.215", "Ge 0.620 5.046 41.954", "Ge -0.767 2.286 41.853", "Ge 0.185 9.393 43.241", "Ge -2.478 3.963 43.213", "Ti -2.136 9.692 44.517", "Ge -1.471 0.998 44.505", "Ge 1.209 6.349 44.527", "Ge -1.886 2.265 38.481", "Ti -2.751 4.735 38.621", "Ti -3.149 2.679 45.737", "Ge -3.812 11.367 45.736", "Ge -6.510 6.018 45.738", "Ti 1.873 7.686 46.969", "Ti -1.136 6.676 48.206", "Ge -5.481 3.017 46.973", "Ge -2.818 8.325 46.977", "Ge -5.819 7.342 48.217", "Ge -4.470 10.018 48.205", "Ti -0.133 3.666 49.464", "Ti -3.140 2.665 50.707", "Ge -3.474 6.982 49.465", "Ge -4.813 4.366 49.461", "Ge -3.784 11.350 50.739", "Ge -6.511 6.014 50.738", "Ti 1.876 7.683 51.925", "Ti -1.133 6.675 53.171", "Ge -5.412 3.094 51.994", "Ge -2.873 8.256 52.000", "Ge -5.812 7.353 53.171", "Ge -4.481 10.014 53.172", "Ti -0.128 3.669 54.413", "Ge -3.476 7.004 54.413", "Ge -4.807 4.343 54.413", "Ti -5.145 8.658 45.739", "Ge -1.781 5.321 45.715", "Ge -0.474 8.031 45.747", "Ti -4.140 5.678 46.951", "Ti -7.155 4.675 48.215", "Ge 0.546 5.006 46.987", "Ge -0.812 2.326 46.987", "Ge 0.191 9.363 48.213", "Ge -2.468 4.010 48.212", "Ti -2.142 9.683 49.463", "Ti -5.145 8.686 50.708", "Ge -1.475 0.959 49.459", "Ge 1.210 6.379 49.458", "Ge -1.776 5.330 50.738", "Ge -0.495 8.020 50.738", "Ti -4.143 5.674 51.929", "Ti -7.153 4.669 53.171", "Ge 0.606 5.098 51.992", "Ge -0.866 2.237 51.996", "Ge 0.208 9.360 53.171", "Ge -2.475 3.995 53.172", "Ti -2.135 9.689 54.413", "Ge -1.470 0.984 54.413", "Ge 1.213 6.350 54.413", "H -0.134 3.675 56.134", "H -2.142 9.676 56.134"], "doped": ["Ge -4.317 3.997 7.891", "Ge -3.966 6.003 9.221", "Ge -1.963 1.994 10.635", "Ge -2.013 4.001 12.051", "Ge 4.006 8.017 13.469", "Ge 0.000 1.998 14.888", "Ge -2.006 10.027 16.307", "Ge -4.317 8.010 7.891", "Ge -3.966 10.017 9.221", "Ge -1.963 6.007 10.635", "Ge -2.013 8.014 12.051", "Ge -0.007 4.004 13.469", "Ge 0.000 6.011 14.888", "Ge -6.019 6.014 16.307", "Ge 3.709 8.010 7.890", "Ge 0.047 1.990 9.220", "Ge -1.964 10.020 10.636", "Ge -6.026 4.001 12.051", "Ge -0.007 8.017 13.469", "Ge 0.000 10.024 14.888", "Ge 2.007 6.014 16.307", "Ge -0.304 3.997 7.890", "Ge 0.047 6.003 9.220", "Ge -5.977 6.007 10.635", "Ge 2.000 4.001 12.051", "Ge -4.020 4.004 13.469", "Ge -4.013 6.011 14.888", "Ge -2.006 2.001 16.307", "Ge -0.304 8.010 7.890", "Ge -3.966 1.990 9.221", "Ge 2.049 6.007 10.635", "Ge 2.000 8.014 12.051", "Ge -4.020 8.017 13.469", "Ge -4.013 10.024 14.888", "Ge -2.006 6.014 16.307", "H -5.823 3.997 7.626", "H -3.665 3.997 6.508", "H -3.666 8.010 6.508", "H -5.823 8.010 7.627", "H 2.203 8.009 7.627", "H -7.678 3.997 6.508", "H 0.348 3.996 6.508", "H -1.811 3.996 7.626", "H -1.810 8.010 7.625", "H 0.349 8.010 6.508", "Ge -6.019 4.008 17.727", "Ge 0.001 8.024 19.147", "Ge 0.002 10.032 20.566", "Ge 2.009 6.021 21.987", "Ge 2.008 8.029 23.405", "Ge -4.008 8.032 24.825", "Ge -4.013 10.039 26.244", "Ge -2.005 6.027 27.669", "Ge -2.015 8.041 29.079", "Ge 0.008 4.030 30.533", "Ge -6.019 8.021 17.727", "Ge -4.012 4.011 19.146", "Ge -4.011 6.018 20.567", "Ge -2.006 2.008 21.986", "Ge -2.004 4.015 23.407", "Ge -4.012 12.045 24.826", "Ge 0.005 2.012 26.249", "Ge -2.006 10.044 27.660", "Ge -6.005 4.024 29.082", "Ge -0.011 8.039 30.488", "Ge 2.007 8.021 17.727", "Ge -4.012 8.024 19.147", "Ge -4.011 10.031 20.567", "Ge -2.004 6.021 21.987", "Ge -2.002 8.029 23.407", "Ge 0.002 4.017 24.827", "Ge 0.003 6.023 26.249", "Ge -6.012 6.031 27.668", "Ge -6.016 8.030 29.101", "Ge -3.999 4.015 30.513", "Ge -2.006 4.008 17.726", "Ge -4.012 12.037 19.147", "Ge 0.001 2.005 20.566", "Ge -2.004 10.034 21.986", "Ge -6.018 4.015 23.406", "Ge 0.005 8.031 24.829", "Ge 0.005 10.040 26.247", "Ge 2.009 6.021 27.670", "Ge 2.005 8.033 29.078", "Ge -4.009 8.037 30.523", "Ge -2.006 8.021 17.727", "Ge 0.001 4.011 19.146", "Ge 0.002 6.018 20.566", "Ge -6.018 6.021 21.987", "Ge -6.017 8.028 23.407", "Ge -4.012 4.019 24.825", "Ge -4.008 6.026 26.245", "Ge -2.001 2.018 27.668", "Ge -1.993 4.024 29.096", "Ge -4.006 12.057 30.482", "Ge -0.005 6.062 31.935", "Ge -6.019 6.034 33.332", "Ge 1.998 4.109 34.630", "Ge -4.008 4.023 36.169", "Ge -4.644 6.162 37.393", "Ge 0.011 10.026 31.926", "Ge 2.013 6.157 33.334", "Ge 2.010 8.067 34.931", "Ge -4.077 8.134 36.043", "Ge -3.949 9.955 37.699", "Ge -3.994 6.017 31.939", "Ge -2.008 1.957 33.369", "Ge -1.972 3.958 34.770", "Ge -7.942 4.016 36.296", "Ge 0.803 2.030 37.568", "Ge -4.011 10.070 31.913", "Ge -1.995 6.026 33.389", "Ge -1.983 8.050 34.793", "Ge 0.083 3.992 36.137", "Ge -0.522 5.911 37.617", "Ge -0.008 1.999 31.930", "Ge -2.003 10.020 33.327", "Ge -6.029 4.001 34.747", "Ga -0.054 8.023 36.305", "Ge -0.255 10.141 37.834", "Ti -0.021 3.865 39.382", "Ti -3.186 2.574 40.720", "Ge -3.341 7.139 39.471", "Ge -5.166 4.175 39.678", "Ge -3.927 11.225 40.819", "Ge -6.410 6.239 40.623", "Ti 1.873 7.666 42.153", "Ti -1.085 6.666 43.162", "Ge -5.516 3.004 42.033", "Ge -2.808 8.352 42.044", "Ge -5.838 7.297 43.217", "Ge -4.472 9.973 43.283", "Ti -0.134 3.650 44.430", "Ge -3.476 6.962 44.460", "Ge -4.814 4.364 44.475", "Ti -2.205 9.675 39.646", "Ti -5.095 8.629 40.770", "Ge 2.008 8.134 39.638", "Ge 1.734 5.842 38.715", "Ge -1.737 5.303 40.864", "Ge -0.446 8.122 40.802", "Ti -4.159 5.673 41.913", "Ti -7.195 4.675 43.199", "Ge 0.626 5.040 41.939", "Ge -0.782 2.263 41.833", "Ge 0.186 9.377 43.232", "Ge -2.481 3.946 43.193", "Ti -2.132 9.685 44.512", "Ge -1.469 0.987 44.492", "Ge 1.206 6.339 44.521", "Ge -1.835 2.209 38.452", "Ti -2.773 4.688 38.597", "Ti -3.149 2.665 45.727", "Ge -3.811 11.360 45.727", "Ge -6.513 6.009 45.729", "Ti 1.873 7.680 46.960", "Ti -1.137 6.669 48.198", "Ge -5.480 3.007 46.967", "Ge -2.821 8.319 46.969", "Ge -5.820 7.333 48.210", "Ge -4.472 10.016 48.199", "Ti -0.135 3.662 49.456", "Ti -3.140 2.662 50.704", "Ge -3.474 6.978 49.460", "Ge -4.815 4.360 49.457", "Ge -3.784 11.344 50.735", "Ge -6.512 6.014 50.734", "Ti 1.875 7.681 51.921", "Ti -1.133 6.675 53.171", "Ge -5.413 3.091 51.993", "Ge -2.873 8.255 51.997", "Ge -5.812 7.353 53.171", "Ge -4.481 10.014 53.172", "Ti -0.128 3.669 54.413", "Ge -3.476 7.004 54.413", "Ge -4.807 4.343 54.413", "Ti -5.147 8.649 45.732", "Ge -1.783 5.311 45.706", "Ge -0.476 8.022 45.740", "Ti -4.143 5.668 46.943", "Ti -7.154 4.668 48.209", "Ge 0.544 4.999 46.980", "Ge -0.816 2.318 46.979", "Ge 0.191 9.354 48.207", "Ge -2.471 4.004 48.205", "Ti -2.143 9.678 49.453", "Ti -5.145 8.682 50.703", "Ge -1.474 0.955 49.455", "Ge 1.207 6.372 49.454", "Ge -1.776 5.326 50.735", "Ge -0.495 8.020 50.735", "Ti -4.144 5.673 51.925", "Ti -7.153 4.669 53.171", "Ge 0.607 5.097 51.991", "Ge -0.867 2.235 51.995", "Ge 0.208 9.360 53.171", "Ge -2.475 3.995 53.172", "Ti -2.135 9.689 54.413", "Ge -1.470 0.984 54.413", "Ge 1.213 6.350 54.413", "H -0.134 3.675 56.134", "H -2.142 9.676 56.134"]}, "notes_on_the_results": {"warnings": ["In r²SCAN the Fermi level of the clean and doped cells lies at or past a band edge of Ge. Carriers then limit the shift, which depends on the method's gap and the slab's thickness."]}, "run_times": ["r²SCAN relaxation in our DFT code, 30 runs (202 to 203 atoms): 440 to 932 s each on 32 vCPUs (AMD EPYC).", "search of the dopant's sites with the learned potential PET-MAD (202 atoms): 573 s on 16 vCPUs (Intel Xeon).", "r²SCAN single point in our DFT code, 14 runs (2 to 202 atoms): 5 to 286 s each on 16 vCPUs (AMD EPYC).", "r²SCAN single point in our DFT code, 10 runs (202 atoms): 367 to 928 s each on 32 vCPUs (AMD EPYC).", "run in our DFT code that needed a larger machine, 3 runs (202 atoms): 1,078 to 1,221 s each on 32 vCPUs (AMD EPYC).", "r²SCAN single point in our DFT code, 3 runs (202 atoms): 828 to 1,247 s each on 60 vCPUs (Intel Xeon).", "HSE06 single point in our DFT code, 12 runs (202 atoms): 446 to 853 s each on 60 vCPUs (AMD EPYC, Intel Xeon).", "r²SCAN band edges of a bulk crystal in our DFT code, 2 runs (2 atoms): 6 to 7 s each on 16 vCPUs (AMD EPYC).", "HSE06 band edges of a bulk crystal in our DFT code (2 atoms): 9 s on 16 vCPUs (AMD EPYC)."]}